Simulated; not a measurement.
{"subject": "Diffusion of one Hf adatom on bare θ-TaN(0001), ending in Ta", "series": ["Adatoms on bare θ-TaN(0001), ending in Ta, in which the adatom changes", "Hf adatoms on bare faces of compounds and semiconductors, in which the substrate changes"], "substrate": "The cell has Ta₄₈N₃₆ and one adatom, in 10.15 × 10.15 Å at 120°, and is 24.1 Å high. The slab was cut from the bulk crystal, with 7 atomic layers, and Ta outermost on both sides. The lowest 3 are held at the bulk's places. Its lattice constants are r²SCAN+rVV10's. θ-TaN has the structure of WC, and isn't the usual hexagonal phase, ε. Barrier films are mostly cubic or amorphous. The clean slab was relaxed in each semilocal method, also from one random shake, which found nothing lower by over 0.02 eV.", "method": {"rev-vdW-DF2": "Plane-wave PAW in the DFT code, with a cutoff of 510 eV (the middle of a smooth one), 3 × 3 k-points centred on Γ, Gaussian smearing of 0.15 eV extrapolated to zero, and a dipole correction. Spin is collinear, with a free moment. Each site and saddle is converged to 0.03 eV/Å on DFT's own forces, and each saddle's DFT curvature along its path is negative or nearly zero, unless a doubt says otherwise. Forces had an SCF tolerance of 1e-6 eV an atom, which is looser than the default. Each energy had the default, and the program's search for lower electronic states. In a magnetic slab that search keeps the order of the slab's moments.", "r²SCAN+rVV10": "Converged in the same way in the same cell, with a cutoff of 510 eV. Its points began at rev-vdW-DF2's, and it had no search of its own for other sites or paths.", "RPBE": "Converged in the same way in the same cell, with a cutoff of 510 eV. Its points began at rev-vdW-DF2's, and it had no search of its own for other sites or paths.", "search": "The learned potential PET-MAD-S v1.6.0 and then PET-OMat-S v1.0.0, corrected to this case's 41 rev-vdW-DF2 points, proposed the structures. From 6 unlike places it found 2 sites and traced 2 paths between sites. Exchange with the surface's atoms isn't covered. Every energy here is DFT's, but which sites a saddle joins, and the stability of each point in other directions, rest on that corrected potential.", "left_out": "The energies have no zero-point or thermal part, and no spin–orbit coupling. The cell is neutral, and the surface has no defects but those named."}, "known_errors": ["Against 87 measured barriers on flat faces, mostly of metals, r²SCAN+rVV10's median error is 26% (0.08 eV), more often too high than too low, which misses our mark of 20%. Between cases that share an adatom or a substrate and differ by over 0.1 eV, it has the right order in 169 of 186 pairs, with a mean error of 47% of the mean difference. The measurements have errors too, and those of different laboratories sometimes differ severalfold. Only 9 of them aren't on metals (Ge(001), Si(001), TiO2(110), graphene), and there the median error is 31% (0.09 eV), or 26% in PBEsol.", "Against 26 measured adsorption energies of metal atoms, nearly all on metals, r²SCAN+rVV10's median error is 26% (0.53 eV; always guessing the measured median gives 15%), and it binds too strongly in 21. That misses our mark of 10%.", "A harder search from other starts, begun on another potential, was made for 19 random cases of this sort (4 slower ones, on the less symmetric faces above all, had not ended, and may do worse). It changed 1 of 18 barriers by over 0.03 eV (+0.12 eV), and 3 more had a value in only one of the searches. Rearranged structures are only met by chance, and it met one over 0.1 eV below the usual search's lowest in 4 of those cases. In one its lowest site was 0.1 eV (3%) lower.", "Thicker or wider slabs of this sort weren't tried with an adatom."], "meanings": "An adsorption energy is from the clean slab and the free atom, and is negative where the atom binds. A barrier for hopping is the highest saddle on the lowest route that was found from the adatom's lowest site to a copy of it, less that site's energy. A structure counts as rearranged, and not as a site, if an atom of the slab has left its place, or if the adatom lies over 2 Å below where it would touch the slab from above (by covalent radii).", "doubts": ["Some of these results are doubtful; see the notes after them."], "energies_eV": {"barrier for hopping, in the easiest direction": {"rev-vdW-DF2": 0.217, "r²SCAN+rVV10": 0.283, "RPBE": 0.225}, "adsorption energy": {"rev-vdW-DF2": -6.01, "r²SCAN+rVV10": -6.417, "RPBE": -5.5}}, "agreement_between_methods": ["The barrier for hopping spans 0.066 eV among these 3 methods, or 27% of their mean size.", "The adsorption energy spans 0.917 eV among these 3 methods, or 15% of their mean size.", "They agree on the sign of each energy that more than one of them gives."], "rates_per_second": {"about": "At 25, 100, 250 and 400 °C, for crossing one copy of that saddle from the site that its barrier counts from, by transition-state theory with no tunnelling or recrossing. Every method takes rev-vdW-DF2's prefactors, which treat the adatom alone, on a held slab, as a quantum harmonic oscillator. The prefactors haven't been checked against measurements, and an error of 0.1 eV in a barrier changes a rate 49-fold at 25 °C and 5.6-fold at 400 °C.", "hopping, in the easiest direction": {"prefactor": "1.7e12, 1.7e12, 1.7e12, 1.7e12 (from vibrations of 1.5, 1.5 and 4.4 THz at the site, and 1.4 and 4.3 THz across the saddle)", "rev-vdW-DF2": "3.6e8, 2.0e9, 1.4e10, 4.0e10", "r²SCAN+rVV10": "2.8e7, 2.6e8, 3.2e9, 1.3e10", "RPBE": "2.7e8, 1.6e9, 1.2e10, 3.5e10", "fastest_over_slowest": "13, 7.8, 4.3, 3.1"}}, "routes_in_rev-vdW-DF2": {"barrier for hopping, in the easiest direction": "Routes of this height span the whole plane. On the corrected potential one of them has 2 moves, of 1.7 and 1.7 Å, and advances by (2.5, -1.5) Å."}, "sites_and_saddles_in_rev-vdW-DF2": {"lowest site": {"nearest_neighbours_A": "3 Ta at 2.79", "height_over_the_clean_slab's_outermost_atom_A": 2.15, "most_displaced_atom_of_the_slab": "Ta, by 0.05 Å", "adatom's_Bader_charge_e": 0.29, "adatom's_Hirshfeld_moment_muB": 0.82, "cell's_moment_muB": 0.88, "change_in_the_work_function_eV": -1.13, "atoms_around_the_adatom_A": "Hf 0.00 0.00 0.00; Ta 0.87 1.50 -2.18; Ta -1.73 0.00 -2.18; Ta 0.87 -1.50 -2.18; N -0.85 1.47 -3.62; N -0.85 -1.47 -3.62; N 1.70 0.00 -3.62; Ta -1.69 2.93 -2.12; Ta -1.69 -2.93 -2.12; Ta 3.38 0.00 -2.12"}, "saddle of the hop": {"energy_over_the_lowest_site_eV": 0.217, "nearest_neighbours_A": "2 Ta at 2.74, 1 Ta at 2.98", "height_over_the_clean_slab's_outermost_atom_A": 2.21, "most_displaced_atom_of_the_slab": "Ta, by 0.05 Å", "adatom's_Bader_charge_e": 0.36, "adatom's_Hirshfeld_moment_muB": 0.71, "cell's_moment_muB": 0.73, "change_in_the_work_function_eV": -1.12, "adatom's_rough_share_of_the_motion_along_the_path": 0.97, "atoms_around_the_adatom_A": "Hf 0.00 0.00 0.00; Ta -1.05 1.17 -2.24; Ta 1.54 -0.32 -2.24; Ta -1.01 -1.75 -2.19; N -0.17 -0.30 -3.68; Ta 1.50 2.59 -2.19; Ta -3.53 -0.30 -2.20; Ta 1.51 -3.20 -2.20"}, "other site 1": {"energy_over_the_lowest_site_eV": 0.212, "nearest_neighbours_A": "1 Ta at 2.79, 1 Ta at 2.80, 1 Ta at 2.81", "height_over_the_clean_slab's_outermost_atom_A": 2.21, "most_displaced_atom_of_the_slab": "Ta, by 0.04 Å", "adatom's_Bader_charge_e": 0.37, "adatom's_Hirshfeld_moment_muB": 0.84, "cell's_moment_muB": 0.9, "change_in_the_work_function_eV": -1.11, "atoms_around_the_adatom_A": "Hf 0.00 0.00 0.00; Ta -0.86 -1.46 -2.22; Ta 1.70 0.02 -2.22; Ta -0.86 1.49 -2.22; N -0.01 0.02 -3.68; Ta 1.67 -2.88 -2.19; Ta -3.36 0.02 -2.19; Ta 1.67 2.92 -2.19"}}, "clean_surface": {"work_function_eV": {"rev-vdW-DF2": 5.22, "r²SCAN+rVV10": 5.22, "RPBE": 4.92}, "top_layer's_d_band_centre_from_the_Fermi_level_eV": {"rev-vdW-DF2": {"Ta": 1.27}}, "largest_Hirshfeld_moment_of_an_atom_muB": {"rev-vdW-DF2": 0.0, "r²SCAN+rVV10": 0.32, "RPBE": 0.0}}, "free_atom": {"moment_muB": {"rev-vdW-DF2": 2.0, "r²SCAN+rVV10": 2.0, "RPBE": 2.0}}, "notes_on_the_results": {"doubts": ["For the clean slab, the program warned in r²SCAN+rVV10 that a lower magnetic order may exist.", "For the clean slab, the program warned in r²SCAN+rVV10 that it couldn't confirm the electronic state as the lowest.", "The clean slab is magnetic in r²SCAN+rVV10 (up to 0.32 μB on an atom), but not in rev-vdW-DF2 and RPBE. That magnetism may be an error of the functional, which its values then carry."]}, "run_times": ["r²SCAN+rVV10 relaxation of a clean slab (84 atoms): 3,736 s on 16 vCPUs (AMD EPYC).", "rev-vdW-DF2 relaxation of a clean slab, 2 runs (84 atoms): 76 to 416 s each on 16 vCPUs (AMD EPYC).", "search for sites and paths on the learned potential PET-MAD-S v1.6.0 (85 atoms): 70 s on 8 vCPUs (Intel Xeon).", "rev-vdW-DF2 single points that steer the search in the DFT code, 4 runs (85 atoms): 155 to 723 s each on 16 vCPUs (AMD EPYC, AMD EPYC 9755, Intel Xeon 6975P-C).", "search for sites and paths on the learned potential PET-OMat-S v1.0.0, corrected to the DFT points so far, 5 runs (85 atoms): 158 to 418 s each on 8 vCPUs (AMD EPYC, Intel Xeon).", "rev-vdW-DF2 points that settle a minimum, and its search for lower states, in the DFT code, 2 runs (85 atoms): 340 to 1,873 s each on 16 vCPUs (AMD EPYC, Intel Xeon 6975P-C).", "rev-vdW-DF2 points that settle a saddle, and its search for lower states, in the DFT code, 4 runs (85 atoms): 1,154 to 1,973 s each on 16 vCPUs (Intel Xeon, Intel Xeon 6975P-C).", "rev-vdW-DF2 single point of a clean slab, with the search for lower states, in the DFT code (84 atoms): 363 s on 16 vCPUs (AMD EPYC).", "rev-vdW-DF2 states of a free atom in the DFT code (1 atoms): 42 s on 8 vCPUs (AMD EPYC).", "rev-vdW-DF2 single points for the adatom's vibrations in the DFT code, 2 runs (85 atoms): 624 to 917 s each on 16 vCPUs (AMD EPYC).", "r²SCAN+rVV10 single point of a clean slab, with the search for lower states, in the DFT code (84 atoms): 2,567 s on 16 vCPUs (AMD EPYC).", "r²SCAN+rVV10 states of a free atom in the DFT code (1 atoms): 101 s on 8 vCPUs (AMD EPYC).", "r²SCAN+rVV10 points that settle a minimum, and its search for lower states, in the DFT code, 2 runs (85 atoms): 2,838 to 3,392 s each on 16 vCPUs (AMD EPYC, Intel Xeon).", "r²SCAN+rVV10 points that settle a saddle, and its search for lower states, in the DFT code (85 atoms): 8,062 s on 16 vCPUs (AMD EPYC).", "RPBE relaxation of a clean slab, 2 runs (84 atoms): 134 to 441 s each on 16 vCPUs (AMD EPYC).", "RPBE single point of a clean slab, with the search for lower states, in the DFT code (84 atoms): 514 s on 16 vCPUs (AMD EPYC).", "RPBE states of a free atom in the DFT code (1 atoms): 24 s on 8 vCPUs (AMD EPYC).", "RPBE points that settle a minimum, and its search for lower states, in the DFT code, 2 runs (85 atoms): 592 to 1,005 s each on 16 vCPUs (AMD EPYC).", "RPBE points that settle a saddle, and its search for lower states, in the DFT code (85 atoms): 6,977 s on 16 vCPUs (Intel Xeon)."]}